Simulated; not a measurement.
{"fragment": "SiICH3", "formula": "SiCH3I", "face": "TaSi₂(10-12)", "about": "Part of a network of reactions for the thermal atomic layer deposition of TaSi2 on itself. The slab was cut from the crystal at rev-vdW-DF2's lattice (a = 4.800, c = 6.586 Å), and is 7.6 Å thick, with its lowest 52% of atoms held and Si outermost. In rev-vdW-DF2 it had the lowest surface energy of 24 endings of 6 low-index faces that aren't polar, each in its smallest cell, at chemical potentials midway between those of the film's equilibria with its two neighbouring solids. In rev-vdW-DF2's tests of this slab with Cl, CO and an adatom, a finer k-mesh than the energies' moved an energy of adsorption by up to 0.009 eV (0.6%), a wider cell (where the site was the same) by 0.01 eV (0.7%), and more held layers by 0.06 eV (3.8%), where the percentages are of those energies' mean size.", "method": "Plane-wave PAW DFT. rev-vdW-DF2 made the structures and vibrations, from starts that learned potentials proposed, and r²SCAN+rVV10, optB88-vdW and RPBE are single points on those structures. optB88-vdW is close kin to rev-vdW-DF2, so their agreement shows little, and RPBE has no dispersion, so it binds large fragments too weakly. A star marks what is adsorbed. Each fragment is alone in its cell on a clean face, where a film that grows is crowded and rough. Energies are electronic, with no zero-point energy unless they say so. The slab is Ta27Si60, with its lowest 45 atoms held, in a cell of 1.53 nm² by 25 Å, with a dipole correction. Its k-mesh is 2×2 shifted for structures and 3×3 shifted for energies, which are extrapolated from a Gaussian smearing of 0.2 eV. Each energy had a search for lower electronic states. rev-vdW-DF2's also tested for a magnet, and the other methods have spin only where it found one. Free molecules and solids were relaxed in rev-vdW-DF2 too, in cells and meshes of their own, and each method has one cutoff for them and the slab. Atoms count as bonded within 1.22 times the sum of their covalent radii plus 0.1 Å, and hollows of different stacking aren't told apart. Wavenumbers are with the slab held still, so by the reduced mass the stretch of a bond to one of its atoms is too low, by up to about half where that atom is much the lighter.", "search": "The learned potential PET-MAD relaxed 112 starts, which were made by docking it at random sites. It then tried 64 changes to the lowest. Another learned potential relaxed 144 more starts. DFT relaxed 5 of the proposed structures.", "known_errors": ["Against 9 binding energies of H, O and small molecules on Ru, Rh and Ir, derived from measurements, the mean absolute error was 0.33 eV (29% of the mean size) in rev-vdW-DF2, 0.49 (43%) in r²SCAN+rVV10, 0.33 (29%) in optB88-vdW and 0.29 (25%) in RPBE. In rev-vdW-DF2, all of them were too strong. RPBE's error is mostly that of NH₃ and two alkanes, which it binds too weakly or not at all. In rev-vdW-DF2, 7 differences between them of over 0.2 eV (0.61 on average) were 25% off, and 100% had the right sign. So rev-vdW-DF2 missed our pass mark (0.2 eV and 25%, with differences under 50% off and 85% right in sign). Trends between faces are barely tested. No measured case had a halogen, a precursor or a large ligand, or was on Mo or a compound.", "A random 75 early fragments were searched again, about three times as hard and from another seed. In rev-vdW-DF2 that found a state over 0.1 eV lower (3% of a mean formation energy) in 6 of them, by at most 0.8 eV. The larger ones among them had had about 50 to 65 starts on PET-MAD, where later ones have 112."], "first_starts_that_became_something_else_on_PET-MAD": {"SiCH3* + I*": 34}, "formation_energy_eV": {"reaction": "CH4(g) + SiH4(g) + HI(g) → SiICH3* + 3 H2(g)", "rev-vdW-DF2": -1.25, "r²SCAN+rVV10": -1.22, "optB88-vdW": -1.21, "RPBE": -0.29, "range": "0.96 eV, 97% of their mean size (0.04 eV without RPBE)", "signs": "agree"}, "in_rev-vdW-DF2": {"bonded": "Si to 1 Si and 1 Ta; I to 1 Si and 1 Ta", "bonds_to_the_slab_Å": {"Si5–Si(s)": [2.41], "Si5–Ta(s)": [2.53], "I6–Si(s)": [3.13], "I6–Ta(s)": [3.26]}, "own_bonds_Å": {"C1–H2": 1.1, "C1–H3": 1.1, "C1–H4": 1.1, "C1–Si5": 1.88, "Si5–I6": 2.61}, "bader_charge_e": -0.14, "bader_charges_e": {"C1": -0.71, "H2": 0.04, "H3": 0.03, "H4": 0.03, "Si5": 0.9, "I6": -0.43}, "work_function_eV": {"clean": 4.94, "with_it": 4.51}, "d_band_centre_of_the_bonded_atoms_when_clean_eV": 0.62, "largest_move_of_a_slab_atom_Å": 0.2, "wavenumbers_cm-1": "39 47 67 96 132 161 189 213 299 684 752 759 1220 1391 1400 2941 3018 3034", "poses_and_their_eV_above_it_on_the_structures_mesh": [["Si to 1 Si and 1 Ta; I to 1 Ta", 0.0], ["Si to 1 Si and 1 Ta; I to 1 Si and 1 Ta", 0.0], ["Si to 1 Si and 1 Ta", 0.02], ["Si to 1 Si and 1 Ta; I to 1 Si", 0.02]], "structure_Å": "C1 0.00 0.00 3.25; H2 -0.94 -0.01 3.82; H3 0.33 -1.04 3.10; H4 0.77 0.53 3.83; Si5 -0.19 0.80 1.56; I6 -1.30 3.12 2.00; Ta(s) 0.81 0.84 -0.77; Si(s) -1.69 -0.39 0.09; Ta(s) -0.64 3.71 -1.14; Si(s) -3.19 2.62 -0.44"}, "doubts": ["Some of these results are doubtful; see the notes after them."], "notes_on_the_results": {"doubts": ["In DFT 1 of its 5 starts didn't stay whole, and the lowest of those became SiCH3* + I*, so this minimum may be a high and short-lived one, whose energy is no guide to how strongly the face binds it."]}, "run_times": ["a search for a fragment's poses with the learned potential PET-MAD (93 atoms): 406 s on 16 vCPUs (AMD EPYC).", "relaxations with a learned potential, and not DFT (93 atoms): 22 s on one shared H100.", "rev-vdW-DF2 relaxation of a slab, 6 runs (87 to 93 atoms): 36 to 725 s each on 16 vCPUs (AMD EPYC, Intel Xeon).", "rev-vdW-DF2 single point on a slab, with a search for lower electronic states, 4 runs (87 to 93 atoms): 24 to 328 s each on 16 vCPUs (AMD EPYC).", "r²SCAN+rVV10 single point on a slab, with a search for lower electronic states, 2 runs (87 to 93 atoms): 135 to 1,178 s each on 16 vCPUs (AMD EPYC, Intel Xeon).", "optB88-vdW single point on a slab, with a search for lower electronic states, 2 runs (87 to 93 atoms): 43 to 236 s each on 16 vCPUs (AMD EPYC, Intel Xeon).", "RPBE single point on a slab, with a search for lower electronic states, 2 runs (87 to 93 atoms): 48 to 55 s each on 16 vCPUs (AMD EPYC).", "rev-vdW-DF2 force constants of an adsorbate by finite differences in the DFT code (93 atoms): 1,658 s on 16 vCPUs (Intel Xeon)."]}